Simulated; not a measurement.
{"formula": "Co4Be3B", "space_group": "P4/mmm", "property": "Bader charges", "method": {"name": "r²SCAN, with Bader's analysis of the density", "program": "our DFT code", "known_error": "In our tests on over 100 crystals, our DFT code's and VASP's mean charges of an element differed by 0.01 e in the median, and by about 0.3 e at most, in perchlorates, where our DFT code's match a calculation with all the electrons."}, "notes": ["Sites are numbered by element in the order of the structure's list, and are given only where an element's atoms differ by 0.05 e or more.", "A Bader charge is not an oxidation state: in a salt it's usually smaller, and in an alloy it also counts how the atoms share the space.", "Our own script averages the atoms' charges, and gives any maximum of the density on a bond between two like atoms of a non-metal or metalloid to those atoms.", "Electrons between the atoms, as in an electride, count as an atom's unless the density has a maximum there.", "The remaining notes are on the crystal's structure and ground state.", "r²SCAN puts the magnetic metals Cr, Fe and Co too low in energy beside many of their compounds, so one that has been made can seem unstable, most of all where that element is among its competing phases."], "caution": "The crystal's structure or ground state is in some doubt; see the notes after the results.", "structure": {"cell": {"a": 2.522, "c": 10.322}, "sites": [["Co", "2g", 0, 0, 0.1286], ["Co", "2g", 0, 0, 0.3864], ["Be", "1c", 0.5, 0.5, 0], ["Be", "2h", 0.5, 0.5, 0.2558], ["B", "1d", 0.5, 0.5, 0.5]], "relaxed_in": "r²SCAN", "starting_structure": "a calculated one from the Alexandria database"}, "values": {"mean_charges_e": {"Co": -1.14, "Be": 1.57, "B": -0.15}, "charges_of_unlike_sites_e": {"Co1": -1.59, "Co2": -0.69}, "mean_basin_volumes_Å3": {"Co": 13.3, "Be": 1.8, "B": 6.9}}, "ground_state": {"method": "r²SCAN", "program": "our DFT code", "energy_above_hull_meV_per_atom": 41, "magnetic_order": "antiferromagnetic", "kind_of_order_is_decided_in_this_method": false}, "notes_on_the_results": {"notes": ["The remaining notes are on the crystal's structure and ground state.", "The magnetic order is undecided, since the lowest states are too close to rank with confidence. DFT often gives a metal weak moments that the real one lacks, so this one's may not be real."]}, "run_times": {"this_property": ["Our DFT code, r²SCAN single point with Bader charges (8 atoms, 1,350 k-points, spin-polarised): 2.3 min on 4 vCPUs (Intel Xeon)."]}}